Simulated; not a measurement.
{"formula": "Cr2NiIr", "space_group": "P4/mmm", "property": "magnetic ground state among collinear orders", "method": {"name": "r²SCAN", "program": "dft", "known_error": "On metals of V to Ni other than oxides and halides in our tests, it told rightly whether a magnet has a net moment or is an antiferromagnet in 82 of 96, made strong magnets' net moments 14% too large on average, and gave moments to 13 of 22 that have no magnetic order. Its competing phases and elements may have used any of our builds. Put on one zero, their energies agreed within 0.13 meV per atom in nine of ten, but about one magnetic run in fifty ended in another state."}, "notes": ["The moments are spins alone, and a site's is that within a sphere whose radius is about 0.4 of its atom's shortest bond.", "The values with spin–orbit coupling rest on a further run, with no atom moved and the spins started along c. All the others leave it out.", "Plain r²SCAN's moments in the antiferromagnetic metals that we tested were about right where the measured ones are large, but 1 to 2 μB too high where those are about 2 μB or less. Plain r²SCAN also gives moments, small or large, to many metals that have no magnetic order.", "r²SCAN's large moments on Cr made several metals' volumes over 5% too large in our tests."], "caution": "Some of these results are doubtful; see the notes after them.", "values": {"magnetic_order": "antiferromagnetic", "kind_of_order_is_decided_in_this_method": true, "net_moment_μB_per_formula_unit": 0.0, "site_moments_μB": {"Cr": [2.51, -2.51]}, "with_spin_orbit": {"sizes_of_spin_moments_μB": {"Cr": 2.5}}, "without_it_on_the_same_k_points": {"sizes_of_spin_moments_μB": {"Cr": 2.51}}, "list_of_orders": [{"order": "the ground state's order (spins opposed in all of the Cr–Cr pairs at 2.61 Å and none at 3.70 Å)", "energy_meV_per_magnetic_atom": -438}, {"order": "spins opposed in all of the Cr–Cr pairs at 2.61 Å and all at 3.70 Å", "energy_meV_per_magnetic_atom": -293}, {"order": "spins opposed in half of the Cr–Cr pairs at 2.61 Å and all at 3.70 Å", "energy_meV_per_magnetic_atom": -216}, {"order": "spins opposed in half of the Cr–Cr pairs at 2.61 Å and none at 3.70 Å", "energy_meV_per_magnetic_atom": -148}, {"order": "parallel spins (0.9 μB on Cr)", "energy_meV_per_magnetic_atom": 0}]}, "structure": {"cell": {"a": 3.684, "c": 3.705}, "sites": [["Cr", "2e", 0, 0.5, 0.5], ["Ni", "1a", 0, 0, 0], ["Ir", "1c", 0.5, 0.5, 0]], "relaxed_in": "r²SCAN", "starting_structure": "a calculated one from the Alexandria database"}, "ground_state": {"method": "r²SCAN", "program": "dft", "energy_above_hull_meV_per_atom": 0}, "notes_on_the_results": {"notes": ["By their coarse meshes of k-points, the list's energies can be several meV off.", "Spins are opposed in all of the Cr–Cr pairs at 2.61 Å and in none at 3.68 Å. The spins form alternating (100) layers, 1.8 Å apart.", "This is the lowest state found from 23 collinear starts. The list's distances and energies, per Cr, are from rougher runs with fewer k-points, on one structure close to the final one. With the two compared states relaxed and with the full k-points, this state lies 372 meV per Cr below the state without moments. The list leaves out further states, from +16.3 up."]}}